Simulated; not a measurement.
{"formula": "TlPuSiS4", "space_group": "P-1", "property": "Bader charges", "method": {"name": "r²SCAN+rVV10, with Bader's analysis of the density", "program": "our DFT code", "known_error": "In our tests on over 100 crystals, our DFT code's and VASP's mean charges of an element differed by 0.01 e in the median, and by about 0.3 e at most, in perchlorates, where our DFT code's match a calculation with all the electrons."}, "notes": ["A Bader charge is not an oxidation state: in a salt it's usually smaller, and in an alloy it also counts how the atoms share the space.", "Our own script averages the atoms' charges, and gives any maximum of the density on a bond between two like atoms of a non-metal or metalloid to those atoms.", "The values leave out spin–orbit coupling.", "The remaining notes are on the crystal's structure and ground state.", "A partly filled 5f shell has several states in r²SCAN, and a calculation can end in one that is up to 0.1 eV per atom above the lowest, with another gap and another ranking of the magnetic orders. An order of the 5f electrons can distort a crystal far more here than it really does: in our tests it strained a cubic one by 3.5%.", "r²SCAN puts the filled 5f levels of plutonium too high and the empty ones too low, so the real gap may be much wider than r²SCAN's.", "With spin–orbit coupling a gap in r²SCAN+rVV10 is usually too narrow, so it needn't be nearer the real one than the gap without.", "r²SCAN+rVV10 can choose the wrong magnetic order, or give one to a crystal that really has none."], "caution": "The crystal's structure or ground state is in some doubt; see the notes after the results.", "structure": {"cell": {"a": 6.473, "b": 6.574, "c": 8.565, "alpha": 89.39, "beta": 71.95, "gamma": 84.98}, "sites": [["Tl", "2i", 0.2355, 0.2483, 0.0652], ["Pu", "2i", 0.2647, 0.2872, 0.5524], ["Si", "2i", 0.2853, 0.7506, 0.3153], ["S", "2i", 0.0857, 0.7696, 0.1629], ["S", "2i", 0.0954, 0.7287, 0.5673], ["S", "2i", 0.4854, 0.5108, 0.7345], ["S", "2i", 0.4871, 0.9942, 0.2898]], "relaxed_in": "r²SCAN+rVV10", "starting_structure": "a calculated one from the Alexandria database"}, "values": {"mean_charges_e": {"Tl": 0.7, "Pu": 1.86, "Si": 2.69, "S": -1.31}, "mean_basin_volumes_Å3": {"Tl": 30.3, "Pu": 20.3, "Si": 5.4, "S": 29.2}}, "ground_state": {"method": "r²SCAN+rVV10", "program": "our DFT code", "energy_above_hull_meV_per_atom": 0, "magnetic_order": "ferromagnetic", "kind_of_order_is_decided_in_this_method": false}, "notes_on_the_results": {"notes": ["The remaining notes are on the crystal's structure and ground state.", "The crystal's relaxation began in space group P2_1/m with 14 atoms in the primitive cell, and didn't keep that symmetry.", "The ground state's moments on plutonium are the spins alone, without the orbital moments that spin–orbit coupling brings. The real moments on plutonium, and their order, may be quite different, or they may vanish.", "The magnetic order is undecided, since an order that lay near or below parallel spins in rougher runs has no final run on this structure."]}, "run_times": {"this_property": ["Our DFT code, r²SCAN+rVV10 single point with Bader charges (28 atoms, 72 k-points, spin-polarised): 9.0 min on 16 vCPUs (Intel Xeon)."]}}